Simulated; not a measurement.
{"material": "amorphous Si₅₇B₂₄Al₁₉ oxide", "nominal_atomic_percent": {"Al": 6.82, "B": 8.62, "O": 64.09, "Si": 20.47}, "how_its_cells_were_made": "The learned potential PET-MAD-S 1.6 cooled 6 melts of about 103 atoms (starting temperature 4100 to 4500 K) at 110 to 120 K/ps, with its pressure corrected to DFT's, to 45% of their starting temperature, and then to 300 K in a few ps. VASP, in r²SCAN+rVV10 without spin, then relaxed each glass's atoms and volume at 0 K. Springs kept the hot anions from pairing. So fast a quench leaves more disorder than a real glass has, and the composition may really crystallise or unmix.", "cell": "Number 4 of 6. One cell's values scatter about the glass's.", "atoms_in_the_cell": {"Al": 7, "B": 9, "O": 66, "Si": 21}, "structure": {"method": "A learned potential's quench, last relaxed in r²SCAN+rVV10 by our DFT code.", "cubic_cell_side_angstrom": 11.262, "positions_angstrom": {"Al": [[10.7, 6.68, 1.08], [9.85, 10.25, 5.23], [8.73, 4.35, 1.01], [10.01, 4.9, 9.8], [3.76, 3.73, 0.91], [1.27, 5.23, 10.59], [9.99, 9.64, 0.23]], "B": [[4.78, 10.84, 10.12], [1.64, 10.43, 3.06], [11.05, 3.0, 4.5], [7.7, 8.9, 9.86], [6.82, 2.16, 5.93], [6.72, 7.12, 3.57], [0.82, 8.83, 4.69], [6.73, 8.42, 0.83], [5.39, 3.77, 7.35]], "O": [[3.67, 0.67, 6.99], [2.49, 4.64, 0.34], [2.48, 1.72, 9.13], [10.27, 4.32, 8.18], [0.31, 9.46, 10.88], [1.44, 7.77, 4.15], [9.18, 10.19, 6.83], [1.83, 0.47, 2.74], [0.38, 6.47, 6.87], [7.34, 8.89, 8.54], [4.45, 9.61, 9.71], [4.01, 1.28, 4.54], [5.28, 5.12, 7.35], [0.14, 1.88, 7.89], [8.03, 7.2, 3.2], [8.9, 9.29, 10.23], [7.89, 2.29, 5.13], [11.0, 6.23, 10.62], [1.14, 10.78, 8.72], [10.67, 3.27, 5.76], [5.93, 7.46, 1.44], [5.98, 8.23, 3.91], [3.83, 7.31, 11.18], [5.31, 3.45, 3.56], [6.72, 8.46, 10.75], [8.54, 4.72, 10.61], [9.85, 8.26, 1.48], [9.61, 11.16, 0.96], [2.13, 9.43, 2.28], [8.24, 1.23, 2.77], [0.06, 3.81, 10.58], [0.19, 1.24, 10.45], [0.94, 10.12, 4.22], [9.95, 0.63, 4.78], [11.16, 8.56, 8.38], [6.15, 5.87, 3.71], [4.47, 7.19, 8.7], [6.15, 0.95, 5.99], [11.15, 8.81, 5.72], [2.24, 8.45, 9.42], [4.72, 10.08, 5.37], [7.52, 9.21, 1.63], [4.52, 2.98, 8.05], [1.05, 7.02, 1.62], [9.52, 2.49, 0.73], [3.18, 2.67, 2.44], [4.9, 0.65, 9.27], [0.8, 2.45, 1.44], [4.86, 2.57, 0.3], [10.03, 2.87, 3.58], [1.09, 2.75, 4.09], [9.16, 7.62, 7.01], [1.42, 4.05, 7.1], [4.83, 5.13, 1.56], [9.26, 9.45, 3.8], [2.94, 6.17, 6.73], [9.91, 5.33, 1.75], [7.28, 4.09, 1.92], [7.24, 1.23, 0.4], [4.99, 7.53, 6.19], [7.09, 9.05, 6.02], [6.43, 3.26, 6.62], [5.05, 11.08, 0.18], [3.5, 7.18, 2.52], [1.85, 5.68, 9.05], [5.39, 1.08, 2.35]], "Si": [[6.05, 4.63, 2.72], [8.2, 8.97, 7.17], [8.63, 1.11, 1.22], [1.64, 5.61, 7.48], [3.77, 8.14, 9.77], [9.0, 1.71, 4.11], [1.62, 2.06, 2.74], [4.43, 6.48, 7.26], [10.77, 7.79, 7.05], [5.66, 8.74, 5.4], [5.65, 1.23, 0.74], [4.47, 6.8, 1.29], [0.89, 9.32, 9.4], [2.01, 7.81, 2.59], [11.21, 3.39, 7.28], [8.67, 8.58, 2.63], [3.89, 1.52, 8.36], [4.54, 2.07, 3.27], [11.1, 2.46, 0.16], [4.66, 0.39, 5.75], [0.97, 1.09, 9.02]]}}, "density": {"method": "The volume that VASP's r²SCAN+rVV10 gave after the learned potential's quench.", "known_error": "It was 4% from the measured density (root mean square) in 45 oxide glasses and dense films.", "g_per_cm3": 2.25}, "thermal_conductivity": {"method": "Calculated by the harmonic theory of Allen and Feldman, in r²SCAN+rVV10 without spin, by our plane-wave PAW DFT code. That relaxed the cell's atoms again at its volume, to 0.003 eV/Å, and found its force constants by perturbation theory, at 500 eV and Γ. They were interpolated to 4×4×4 wavevectors, with the long-ranged forces of the Born charges. A mode's diffusivity sums its couplings to the others by the heat flux, and we gave that sum's delta function a Gaussian's standard deviation of 1.5 meV, which is four spacings of the lower half of the modes. The modes have Bose–Einstein statistics, and the structure is frozen at every temperature. Anharmonicity, the long free paths of sound waves, any electrons' heat and a film's interfaces are left out.", "known_error": "It usually reads low, and it failed its check on films. For about 55 bulk oxide glasses at room temperature, it gave a median 0.8 of the measured value, and 0.65 to 1.1 for eight in ten. About a quarter of those were measured as diffusivities, which we multiplied by our own heat capacities. For 19 oxide and nitride films the median was 0.8 too, but that range was 0.5 to 1.6, and it predicted the changes between one laboratory's films no better than assuming none. In–Zn and In–Ga–Zn oxides read 0.45 to 0.75, and no oxide of Hf or Zr could be checked. Other temperatures are nearly unchecked, and the cold values can be much lower still, as Si₃N₄'s was at 100 K.", "at_300_k_w_per_m_k": 0.898, "along_x_y_and_z_at_300_k_w_per_m_k": [0.868, 0.908, 0.92], "by_temperature_w_per_m_k": {"100 K": 0.444, "150 K": 0.619, "200 K": 0.742, "250 K": 0.831, "300 K": 0.898, "400 K": 0.991, "500 K": 1.05, "600 K": 1.09}}, "dielectric_response": {"method": "Perturbation theory in r²SCAN+rVV10 by our DFT code, on a shifted 2×2×2 mesh, with the ions' part from the harmonic modes at Γ. One soft mode can dominate that part in a cell.", "known_error": "These weren't themselves checked against measurements. In 356 oxide cells both constants were a median 2% above those of a method in VASP, whose static constant erred by about 25% against measured oxides. That one was 1.6 to 1.8 times too high for five of nine films with much La or Zr, and only 0.4 to 0.6 of the four highest measured constants, those of Nb₂O₅, SrTa₂O₆, LaLuO₃ and a bismuth borate.", "electronic_dielectric_constant": 2.23, "static_dielectric_constant": 4.26, "mean_born_charges_e": {"Al": 2.59, "B": 2.26, "O": -1.62, "Si": 3.27}}, "run_times": ["r²SCAN+rVV10 relaxation, perturbation theory with a field and Allen–Feldman sums in our DFT code (103 atoms): 418 s on 16 vCPUs (AMD EPYC)."]}